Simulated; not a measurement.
{"formula": "C14H36Cd2Cl8N6", "space_group": "P-1", "property": "relaxed structure and formation energy", "method": {"name": "r²SCAN+rVV10", "program": "dft", "known_error": "On molecular and organic crystals with hydrogen in our tests, none with a Hubbard U, it put 14 formation energies 0.1 eV per atom below their measured enthalpies, and made volumes 5% too small, on average. Its competing phases and elements may have used any of our builds. Put on one zero, their energies agreed within 0.13 meV per atom in nine of ten, but about one magnetic run in fifty ended in another state."}, "notes": ["The hull is built from a list of measured and predicted phases of these elements, in the same method. Most of those were relaxed by a learned potential and then loosely by DFT, which in a few left the potential's cell as it was.", "The formation energy leaves out zero-point energy, which matters with so much hydrogen, and in our tests those of compounds rich in N–H bonds lay 0.06 to 0.19 eV per atom below their measured enthalpies.", "The cohesive energy is relative to free atoms, and not to free molecules.", "An organic compound can lie far above the hull and still keep, since its bonds change only over high barriers.", "The groups are judged by their atoms' distances, and leave out bonds to metals.", "A label such as N1 counts that element's sites, in the structure's order.", "The formation energy is relative to N₂ molecules, H₂ molecules, hcp Cd, graphite and Cl₂ molecules.", "Our list of phases has no other structure of this formula, so none was compared.", "In a crystal of molecules, the gap in r²SCAN+rVV10 was typically 35 to 45% narrower than by G₀W₀ in our tests."], "structure": {"cell": {"a": 8.293, "b": 9.305, "c": 9.416, "alpha": 94.39, "beta": 102.26, "gamma": 91.18}, "sites": [["N", "2i", 0.0179, 0.306, 0.2769], ["N", "2i", 0.1513, 0.9256, 0.6538], ["N", "2i", 0.3476, 0.6784, 0.7029], ["H", "2i", 0.0158, 0.0594, 0.7778], ["H", "2i", 0.0195, 0.7032, 0.6262], ["H", "2i", 0.0613, 0.5491, 0.8818], ["H", "2i", 0.1178, 0.3774, 0.2988], ["H", "2i", 0.1019, 0.1661, 0.1244], ["H", "2i", 0.1232, 0.1263, 0.5597], ["H", "2i", 0.1586, 0.9488, 0.8778], ["H", "2i", 0.1585, 0.9741, 0.4458], ["H", "2i", 0.1588, 0.7209, 0.9214], ["H", "2i", 0.1824, 0.1402, 0.3095], ["H", "2i", 0.2179, 0.4831, 0.6945], ["H", "2i", 0.2711, 0.6963, 0.6041], ["H", "2i", 0.3479, 0.5373, 0.8664], ["H", "2i", 0.3712, 0.0457, 0.7641], ["H", "2i", 0.3764, 0.8219, 0.8932], ["H", "2i", 0.3812, 0.9445, 0.6012], ["H", "2i", 0.4479, 0.628, 0.6767], ["H", "2i", 0.4597, 0.1718, 0.1979], ["Cd", "2i", 0.341, 0.6708, 0.2855], ["C", "2i", 0.0683, 0.9523, 0.7754], ["C", "2i", 0.0706, 0.1603, 0.2305], ["C", "2i", 0.0922, 0.0108, 0.5298], ["C", "2i", 0.117, 0.6356, 0.8347], ["C", "2i", 0.2586, 0.574, 0.7752], ["C", "2i", 0.3308, 0.9431, 0.6995], ["C", "2i", 0.4065, 0.821, 0.7861], ["Cl", "2i", 0.0937, 0.6411, 0.3973], ["Cl", "2i", 0.2938, 0.8847, 0.1491], ["Cl", "2i", 0.3063, 0.4415, 0.1278], ["Cl", "2i", 0.4046, 0.3162, 0.5229]], "relaxed_in": "r²SCAN+rVV10", "before_relaxation": {"source": "a measured one from the Crystallography Open Database", "space_group": "P-1", "cell": {"a": 8.366, "b": 9.43, "c": 9.642, "alpha": 93.62, "beta": 103.22, "gamma": 91.24}, "sites": [["N", "2i", 0.0163, 0.3071, 0.281], ["N", "2i", 0.1494, 0.9234, 0.6534], ["N", "2i", 0.3474, 0.678, 0.707], ["H", "2i", 0.0194, 0.0405, 0.7672], ["H", "2i", 0.032, 0.697, 0.635], ["H", "2i", 0.0693, 0.5609, 0.8753], ["H", "2i", 0.095, 0.358, 0.296], ["H", "2i", 0.0977, 0.1685, 0.1443], ["H", "2i", 0.113, 0.1097, 0.5649], ["H", "2i", 0.1433, 0.945, 0.8607], ["H", "2i", 0.1506, 0.9892, 0.4609], ["H", "2i", 0.1599, 0.7086, 0.9024], ["H", "2i", 0.1687, 0.1402, 0.3035], ["H", "2i", 0.2153, 0.4961, 0.7068], ["H", "2i", 0.281, 0.685, 0.619], ["H", "2i", 0.3345, 0.5365, 0.853], ["H", "2i", 0.3567, 0.0285, 0.7574], ["H", "2i", 0.3712, 0.823, 0.8769], ["H", "2i", 0.3751, 0.9435, 0.6191], ["H", "2i", 0.44, 0.635, 0.691], ["H", "2i", 0.4781, 0.1708, 0.1921], ["Cd", "2i", 0.3363, 0.6743, 0.2861], ["C", "2i", 0.0647, 0.9477, 0.7712], ["C", "2i", 0.0717, 0.1647, 0.2359], ["C", "2i", 0.0908, 0.0112, 0.5329], ["C", "2i", 0.1168, 0.6338, 0.8305], ["C", "2i", 0.2576, 0.5739, 0.7754], ["C", "2i", 0.329, 0.9398, 0.7013], ["C", "2i", 0.4042, 0.8193, 0.7878], ["Cl", "2i", 0.0983, 0.6416, 0.3997], ["Cl", "2i", 0.2911, 0.8816, 0.1468], ["Cl", "2i", 0.3055, 0.4499, 0.1342], ["Cl", "2i", 0.4114, 0.3126, 0.5259]]}}, "values": {"formation_energy_eV_per_atom": -0.376, "energy_above_hull_meV_per_atom": 138, "cohesive_energy_eV_per_atom": 3.92, "band_gap_eV": 3.97, "gap_is_direct": false, "least_direct_gap_eV": 4.09, "density_g_per_cm3": 1.87, "volume_Å3_per_atom": 10.72, "magnetic_order": "none", "covalent_groups_of_non_metals_per_formula_unit": {"C14H36N6": 1}, "dimensions_of_bonding": 0, "is_polar": false, "nearest_neighbours_Å": {"N–H": 1.03, "H–C": 1.09, "N–C": 1.46, "H–Cl": 2.2, "Cd–Cl": 2.44}, "neighbours": {"N1 and N3": "2 H at 1.03 to 1.04 Å (105 to 107° apart) and 2 C at 1.49 to 1.50 Å (C–N–C 114 to 118°)", "N2": "3 C (2 at 1.46 and 1 at 1.47 Å)", "H1, H3, H5, H6, H7, H8, H9, H10, H11, H13, H14, H15, H16 and H18": "1 C at 1.09 to 1.10 Å", "H2": "1 N at 1.03 Å, facing 1 Cl at 2.40 Å (N–H···Cl 161°)", "H4 and H17": "1 N at 1.03 Å, facing 1 Cl at 2.53 to 2.56 Å (N–H···Cl 127 to 128°)", "H12": "1 N at 1.04 Å, facing 1 Cl at 2.20 Å (N–H···Cl 157°)", "Cd": "4 Cl at 2.44 to 2.52 Å [CdCl₄ tetrahedron, angles 98 to 115°]", "C1, C2, C3, C4, C5, C6 and C7": "2 H at 1.09 to 1.10 Å (106 to 109° apart), 1 N at 1.46 to 1.50 Å and 1 C at 1.51 to 1.53 Å (N–C–C 110 to 115°)", "Cl1": "1 H at 2.20 Å (bonded to another atom) and 1 Cd at 2.52 Å", "Cl2, Cl3 and Cl4": "1 Cd at 2.44 to 2.48 Å"}, "lowest_mixture_of_other_formulas": [{"formula": "NH4Cl", "space_group": "P-43m", "share_of_atoms": 0.273, "formation_energy_eV_per_atom": -0.706, "structure_is_from": "the Materials Project"}, {"formula": "CH4", "space_group": "I-43m", "share_of_atoms": 0.265, "formation_energy_eV_per_atom": -0.258, "structure_is_from": "the Materials Project"}, {"formula": "Cd(NH3)2Cl2", "space_group": "C2/m", "share_of_atoms": 0.167, "formation_energy_eV_per_atom": -0.738, "structure_is_from": "the Materials Project"}, {"formula": "C", "share_of_atoms": 0.159}, {"formula": "NH4CdCl3", "space_group": "Pnma", "share_of_atoms": 0.136, "formation_energy_eV_per_atom": -0.954, "structure_is_from": "the Materials Project"}], "energy_above_that_mixture_meV_per_atom": 138}, "measured": ["Measured at an unlisted temperature: a = 8.366 Å, b = 9.430 Å, c = 9.642 Å, α = 93.62°, β = 103.22° and γ = 91.24° (Zompa and Haidar, Acta Crystallographica C, 1996; COD 2004844). The relaxed volume is 4.2% smaller. In the measured cell, the relaxed fractional coordinates put every atom but H within 0.10 Å of its measured place, and every H within 0.26 Å. A measured place of H is often rough, above all where it was found with X-rays, which hardly see H and put it too near the atom that it is bonded to."], "notes_on_the_results": {"notes": ["DFT reaches this structure both by itself and after a learned potential has taken the relaxation's first steps. No distortion of lower symmetry was looked for, except any that an order of spins or orbitals brings, so the crystal may be unstable against one.", "The strongest bonds, judged by their lengths, form separate C₁₄H₃₆N₆ and CdCl₄ groups, and the shortest contact between those is H–Cl at 2.20 Å. Between atoms other than H it is N–Cl at 3.17 Å.", "No moments survive from a start with parallel spins.", "The band gap is indirect, from the zone-boundary point k = (0.5, 0, −0.5) to Γ. The least direct gap lies at a point near k = (0.06, 0.06, 0.06). Here k is in the reciprocal axes of the conventional cell."]}, "run_times": {"relaxation_and_ground_state": ["The learned potential PET-MAD, first guess at the structure, which DFT may not use (66 atoms): 36 s on 4 vCPUs (AMD EPYC).", "r²SCAN+rVV10 single point, 2 runs (66 atoms, 18 k-points, spin-polarised): 17 to 47 s each on 16 vCPUs.", "r²SCAN+rVV10 relaxation, 4 runs (66 atoms): from 18 s (12 k-points, 7 steps) to 31 s (18 k-points, 11 steps) on 16 vCPUs (AMD EPYC), summing to 1.7 min.", "r²SCAN+rVV10 single point with band energies, 3 runs (66 atoms, 18 k-points): from 14 s (bands at 15 k-points) to 33 s (bands at 69 k-points) on 16 vCPUs (AMD EPYC), summing to 65 s.", "Together these used 63 vCPU-minutes."]}}